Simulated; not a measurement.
{"formula": "Co5Ir", "space_group": "P-62m", "property": "electric field gradients and quadrupole couplings", "method": {"name": "r²SCAN", "program": "dft", "known_error": "These runs use the DFT code's usual PAW data, as the ground state did."}, "notes": ["The gradients are for atoms at rest. Vzz is the tensor's principal value of largest size. A coupling is the size of eQVzz/h, for the isotope's tabulated quadrupole moment Q (Stone, IAEA, INDC(NDS)-0833, 2021). A site's number counts its element's sites in the structure's order.", "Spin–orbit coupling is left out, which can move the gradients at and beside Ir. In our tests it moved some heavy elements' by next to nothing, and Bi's in Bi₂Se₃ by over half.", "The gradients are those of the magnetic state, whose order, uneven filling of the orbitals or slight distortion can give a site a gradient or an asymmetry that the structure's symmetry forbids. Where it makes a site's atoms differ, the largest is given. An NQR line leaves out the hyperfine field of that order, which would split it.", "The remaining notes are on the crystal's structure and ground state.", "The magnetic orders were compared without spin–orbit coupling, which is strong on Ir, and can change which is lowest.", "r²SCAN can give a metal moments that are too large, or that the real one lacks, and can choose the wrong order."], "caution": "Some of these results are doubtful; see the notes after them.", "structure": {"cell": {"a": 4.399, "c": 4.083}, "sites": [["Co", "2c", "1/3", "2/3", 0], ["Co", "3g", 0.3425, 0, 0.5], ["Ir", "1a", 0, 0, 0]], "relaxed_in": "r²SCAN", "starting_structure": "a calculated one from the Alexandria database"}, "values": {"sites": {"Co1": {"Vzz_1e21_V_per_m2": 0.59, "asymmetry": 0.0, "isotope": "59Co", "quadrupole_coupling_size_MHz": 6.0, "highest_NQR_line_MHz": 1.29}, "Co2": {"Vzz_1e21_V_per_m2": -1.33, "asymmetry": 0.34, "isotope": "59Co", "quadrupole_coupling_size_MHz": 13.5, "highest_NQR_line_MHz": 2.87}, "Ir": {"Vzz_1e21_V_per_m2": -0.91, "asymmetry": 0.0, "Vzz_axis": "along c", "isotope": "191Ir", "quadrupole_coupling_size_MHz": 18.0, "highest_NQR_line_MHz": 9.02}}}, "ground_state": {"method": "r²SCAN", "program": "dft", "energy_above_hull_meV_per_atom": null, "magnetic_order": "ferromagnetic"}, "notes_on_the_results": {"notes": ["At Ir, a coarser mesh of k-points changes the gradient by 8%.", "By Löwdin's projections in the DFT code, Ir's d orbitals hold 8.13 electrons, and dxy + dx²−y² − (dxz + dyz)/2 − dz² is −0.02, with z along the axis of Vzz. These counts move charge from anions to cations, so they compare only between sites with like neighbours, and to about 0.03 electron. A positive imbalance makes Vzz more positive, but uneven p orbitals, which aren't counted, often outweigh it.", "The gradient at Ir is less sure than the known error says.", "At Co1 and Co2, a coarser mesh of k-points may change the gradient by up to a quarter, or by 0.04 × 10²¹ V/m² where it is small.", "The remaining notes are on the crystal's structure and ground state.", "We don't give the energy above the hull, which is in doubt."]}, "run_times": {"this_property": ["r²SCAN single point with electric field gradients (6 atoms, 7,220 k-points, spin-polarised): 2.1 min on 4 vCPUs (Intel Xeon).", "r²SCAN single point with electric field gradients on a coarser k-mesh as a check (6 atoms, 3,600 k-points, spin-polarised): 2.0 min on 4 vCPUs (Intel Xeon).", "r²SCAN single point (6 atoms, 1,452 k-points, spin-polarised): 82 s on 4 vCPUs (AMD EPYC).", "Together these used 22 vCPU-minutes."]}}